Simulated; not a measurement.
{"formula": "CsCr(AsO4)2", "space_group": "C2/m", "property": "refractive index and optical absorption", "method": {"name": "r²SCAN+U by independent particles, moved to HSE06's gap, without excitons, local fields, phonons or spin–orbit coupling", "program": "dft", "known_error": "We have no test on magnets, and in our tests on 54 other crystals with direct gaps over 1.2 eV, it missed the refractive index measured below the gap by 3% on average."}, "notes": ["HSE06 can hold up moments and open a false gap in a compound that is really a metal, as many with one d electron or a mixed valence are.", "The onsets share the error of HSE06's gap. In our tests on 44 magnetic insulators of 3d metals, HSE06 missed the measured gap, mostly an edge of absorption, by 0.7 eV on average, and was usually too wide.", "Coordinates of k are in the reciprocal axes of the conventional cell.", "The remaining notes are on the crystal's structure and ground state.", "r²SCAN+U can choose the wrong magnetic order, or give one to a crystal that really has none."], "caution": "Some of these results are doubtful; see the notes after them.", "values": {"refractive_index_at_long_wavelengths": 2.37, "electronic_permittivity": 5.6, "refractive_index_at_589_nm": 2.06, "refractive_index_at_589_nm_by_polarisation": {"at 20° from a": 1.52, "along b": 1.82, "at 14° from c": 2.7}, "birefringence_at_long_wavelengths": 0.25, "birefringence_at_589_nm": 1.186, "abbe_number": null, "onset_of_direct_absorption_at_1_per_μm_eV": 1.33, "onset_above_band_gap_eV": 0.2, "onset_of_direct_absorption_at_10_per_μm_eV": 1.51, "direct_absorption_at_589_nm_per_μm": 20, "efficiency_of_an_ideal_solar_cell_0.5_μm_thick_by_direct_absorption_percent": 27.0}, "structure": {"cell": {"a": 8.196, "b": 5.301, "c": 8.863, "beta": 95.86}, "sites": [["Cs", "2a", 0, 0, 0], ["Cr", "2c", 0, 0, 0.5], ["As", "4i", 0.3738, 0, 0.6748], ["O", "4i", 0.2269, 0, 0.5224], ["O", "4i", 0.3192, 0, 0.8466], ["O", "8j", 0.0015, 0.2455, 0.3499]], "relaxed_in": "r²SCAN+U (U = 1 eV on Cr)", "starting_structure": "a calculated one from the Alexandria database"}, "ground_state": {"method": "r²SCAN+U", "program": "dft", "energy_above_hull_meV_per_atom": 118, "magnetic_order": "ferromagnetic", "kind_of_order_is_decided_in_this_method": false}, "notes_on_the_results": {"notes": ["Every transition is moved up by 0.96 eV, which makes the least direct gap 1.33 eV, as in HSE06. The band gap in HSE06 is 1.13 eV, and without phonons nothing is absorbed between the two.", "The transition across r²SCAN+U's least direct gap, at a point near k = (0.01, 0.26, −0.49), is weak: its Kane energy 2|p|²/m is 0.07 eV, as a mean over polarisations. No transition at that point up to 3.0 eV higher has a mean Kane energy of 1 eV.", "Some polarisation reaches 1 per μm at 1.33 eV, and at 1.50 eV all of them do, a spread of 0.17 eV. The first polarisation lies along a and the last along c, 84° apart.", "Up to 8 eV, the mean ε₂, smoothed by 0.1 eV, has peaks of 6.5 at 1.9 eV, 2.0 at 3.5 eV, 2.6 at 5.2 eV and 2.4 at 6.6 eV.", "Light of 589 nm lies above the direct gap, so the index there is the real part of a complex one, which we haven't tested and which can change fast with the wavelength. The mean index doesn't rise from 656 nm to 486, where it is 2.51 and 1.48, so it has no Abbe number.", "Sunlight (AM1.5G) offers 43.2 mA/cm² above the band gap of 1.13 eV, of which a film 500 nm thick on a mirror, with no reflection at its front, absorbs 35.1 by direct transitions. With only the radiative loss of a perfect absorber with that gap, a film's efficiency would be 27.0%. That is as uncertain as the absorption near the edge.", "The shift exceeds the gap that it corrects, so the strength of the absorption near the edge is uncertain. Where that absorption is strong, the index is uncertain too, even at long wavelengths. In a magnet one shift for all transitions is crude, and those within an ion's own shell, which colour many such crystals, are missing.", "The remaining notes are on the crystal's structure and ground state.", "The magnetic order is undecided, since the lowest states are too close to rank with confidence.", "In our tests on oxides of tetravalent or pentavalent Cr, so narrow a gap in r²SCAN with a U was typically a quarter of HSE06's. So it may be several times too narrow, though the only one that we could set against measurement was too wide."]}, "run_times": {"this_property": ["HSE06 single point with band energies (12 atoms, 42 k-points, bands at 8 k-points, spin-polarised): 54 s on 16 vCPUs (Intel Xeon).", "r²SCAN+U single point with independent-particle optics (12 atoms, 240 k-points, 96 bands, k·p interpolation between the k-points, spin-polarised): 65 s on 16 vCPUs (Intel Xeon).", "r²SCAN+U single point with independent-particle optics (12 atoms, 240 k-points, 1 k-point for the optics, 20 empty bands, spin-polarised): 77 s on 16 vCPUs (Intel Xeon).", "Together these used 52 vCPU-minutes."]}}